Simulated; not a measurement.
{"formula": "ZnAlAsS", "space_group": "R3m", "property": "second-order optical susceptibility", "method": {"name": "r²SCAN perturbation theory to third order, for the electrons at low frequency with the ions held", "program": "The DFT code, with our own scripts for the figures over directions", "known_error": "In our tests on 17 crystals with gaps over 1.5 eV in r²SCAN, a main entry was typically 15% from the one measured with infrared light and at worst 3 times it, in NaNO₂, and small entries were far rougher."}, "notes": ["The response has local fields but no excitons, and keeps r²SCAN's own gap, which is about 1.8 eV on its k-mesh, though a mesh can miss the band edges.", "d is half of χ⁽²⁾, in Voigt's notation with x along a and z along c. Symmetry, and Kleinman's at low frequency, gives the entries that aren't listed, and all change sign in the inverted crystal.", "A powder's d is Kurtz and Perry's root mean square over orientations, which ignores phase matching. The largest d is a size, without its sign.", "Miller's ratio is the powder's d over the cube of the mean linear susceptibility.", "The remaining notes are on the crystal's structure and ground state.", "The gap in r²SCAN is typically 20 to 30% too narrow, by our tests."], "values": {"powder_d_pm_per_V": 16.2, "largest_d_with_pump_and_harmonic_polarised_alike_pm_per_V": 23.0, "light_polarised_for_that_d": "at θ = 68° from z and φ = −30° from x", "d_pm_per_V": {"d33": -18.5, "d22": 14.4, "d31": 12.9}, "refractive_indices_for_light_polarised": {"across c": 2.604, "along c": 2.59}, "miller_ratio_pm_per_V": 0.085}, "structure": {"cell": {"a": 3.932, "c": 19.068}, "sites": [["Zn", "3a", 0, 0, 0], ["Al", "3a", 0, 0, 0.4972], ["As", "3a", 0, 0, 0.8733], ["S", "3a", 0, 0, 0.3762]], "relaxed_in": "r²SCAN", "starting_structure": "a calculated one from the Alexandria database"}, "ground_state": {"method": "r²SCAN", "program": "dft", "energy_above_hull_meV_per_atom": 3, "magnetic_order": "none"}, "run_times": {"this_property": ["r²SCAN DFPT Raman tensors and χ⁽²⁾ with their ground state (4 atoms, 6×6×6 k-mesh, 11×11×11 k-mesh for the density and further k-points of its own for the field's response): 1.8 min on 16 vCPUs (AMD EPYC)."]}}